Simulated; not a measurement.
{"formula": "La2Zr2O7", "space_group": "C2/m", "property": "lattice thermal conductivity", "of": {"temperature_K": 600}, "method": {"name": "the phonons' Boltzmann equation with three-phonon, four-phonon and isotope scattering, and wave-like tunnelling between branches, on forces from r²SCAN", "program": "The DFT code, phono3py 4.13 and FourPhonon 1.3, with our own scripts for the force constants", "known_error": "In our test of r²SCAN near 300 K on 7 crystals with such strongly damped phonons, it was typically a factor of 1.4 from the measured value, and mostly too low."}, "notes": ["The crystal is taken as perfectly ordered, and any mixing of its elements on one kind of site, as in a solid solution, would usually lower the conductivity, and greatly if their masses differ widely.", "The conductivity is a mean over directions, for the perfect lattice as it is at 0 K, whether or not that survives to this temperature.", "The force constants were fitted to the forces in 128 randomly displaced supercells, with Born charges found by perturbation theory with r²SCAN.", "The strongest bonds set the cubic forces' share, which says little of a loosely held atom.", "The carriers' medians are weighted by the heat that each mode carries, and that of the free path needn't be the product of the other two. These medians follow whichever modes still carry the heat, so more scattering can raise them.", "Branches are counted from the lowest at each wavevector.", "The phonons' mesh has 770 wavevectors, and a listed mode's share of the heat is that of all its equivalent wavevectors together. The modes nearest Γ also stand for the longer waves that the mesh misses, so their shares, and those of the lowest frequencies, depend on the mesh. The four-phonon rates are sampled at random, so the lifetime and share of a mode that is scattered mostly that way can be far off.", "Tunnelling between branches is in the conductivity, and is left out of the shares of the heat and of the medians.", "The grains' walls are taken to scatter every phonon. The values by axis within one grain have the bulk crystal's tunnelling.", "An element's sites are numbered in the order in which the structure lists them.", "Wavevectors q are in the reciprocal axes of the conventional cell.", "The remaining notes are on the crystal's structure and ground state.", "The gap in r²SCAN is typically 20 to 30% too narrow, by our tests."], "caution": "Some of these results are doubtful; see the notes after them.", "structure": {"cell": {"a": 7.189, "b": 10.04, "c": 5.651, "beta": 100.51}, "sites": [["La", "4g", 0, 0.3072, 0], ["Zr", "4i", 0.2531, 0, 0.4023], ["O", "2c", 0, 0, 0.5], ["O", "4i", 0.4412, 0, 0.7195], ["O", "8j", 0.2327, 0.1642, 0.2057]], "relaxed_in": "r²SCAN", "starting_structure": "a calculated one from the Alexandria database"}, "values": {"conductivity_W_per_m_K": 2.6, "conductivity_by_axis_W_per_m_K": {"a": 2.9, "b": 2.3, "c": 2.6}, "principal_conductivities_W_per_m_K": [2.3, 2.5, 3.0], "isotopically_pure_conductivity_W_per_m_K": 2.6, "conductivity_in_100_nm_grains_W_per_m_K": 2.2, "conductivity_by_axis_within_one_100_nm_grain_W_per_m_K": {"a": 2.5, "b": 1.9, "c": 2.1}, "frequency_below_which_heat_is_carried_in_100_nm_grains_cm-1": {"50%": 54, "90%": 299}, "percent_of_heat_by_the_lowest_three_branches_in_100_nm_grains": 72, "lattice_thermal_diffusivity_mm2_per_s": 1.2, "isochoric_heat_capacity_MJ_per_m3_K": 2.14, "heat_carriers": {"median_free_path_nm": 14, "median_speed_km_per_s": 2.9, "median_lifetime_ps": 4.3, "percent_of_heat_capacity_that_carries_half_the_heat": 1.3}, "frequency_below_which_heat_is_carried_cm-1": {"50%": 47, "90%": 253}, "percent_of_heat_by_frequency_cm-1": {"0 to 50": 53, "50 to 100": 27, "100 to 150": 6, "150 to 200": 2, "200 to 250": 1, "250 to 300": 2, "300 to 350": 2, "350 to 400": 1, "400 to 450": 1, "over 450": 4}, "percent_of_heat_by_branch": {"1": 37, "2": 28, "3": 13, "4": 3, "5": 1, "6": 2, "7 to 33": 16}, "modes_that_carry_the_most_heat": [{"branch": 2, "at": "q = (0, 1/5, 1/11)", "equivalent_wavevectors": 4, "frequency_cm-1": 21, "speed_km_per_s": 3.8, "lifetime_ps": 26, "percent_of_heat": 3.1}, {"branch": 1, "at": "q = (0, 1/5, 1/11)", "equivalent_wavevectors": 4, "frequency_cm-1": 16, "speed_km_per_s": 3.2, "lifetime_ps": 31, "percent_of_heat": 2.6}, {"branch": 2, "at": "q = (0, 1/5, 0)", "equivalent_wavevectors": 2, "frequency_cm-1": 20, "speed_km_per_s": 3.0, "lifetime_ps": 42, "percent_of_heat": 2.0}, {"branch": 2, "at": "q = (0, 0, 1/11)", "equivalent_wavevectors": 2, "frequency_cm-1": 14, "speed_km_per_s": 3.2, "lifetime_ps": 52, "percent_of_heat": 2.0}, {"branch": 1, "at": "q = (0, 0, 1/11)", "equivalent_wavevectors": 2, "frequency_cm-1": 11, "speed_km_per_s": 2.9, "lifetime_ps": 61, "percent_of_heat": 1.9}, {"branch": 3, "at": "q = (0, 0, 1/11)", "equivalent_wavevectors": 2, "frequency_cm-1": 28, "speed_km_per_s": 5.1, "lifetime_ps": 18, "percent_of_heat": 1.7}, {"branch": 1, "at": "q = (1/7, 0, 0)", "equivalent_wavevectors": 2, "frequency_cm-1": 17, "speed_km_per_s": 3.0, "lifetime_ps": 31, "percent_of_heat": 1.5}, {"branch": 1, "at": "q = (1/7, 1/5, 1/11)", "equivalent_wavevectors": 4, "frequency_cm-1": 20, "speed_km_per_s": 3.1, "lifetime_ps": 21, "percent_of_heat": 1.4}], "heat_capacity_weighted_anharmonic_linewidth_percent_of_frequency": 6.5, "cubic_forces_at_classical_thermal_displacements_percent_of_harmonic": 22, "four_phonon_percent_of_heat_carrying_phonons_scattering": 16, "tunnelling_percent_of_conductivity": 18}, "ground_state": {"method": "r²SCAN", "program": "dft", "energy_above_hull_meV_per_atom": 156, "magnetic_order": "none"}, "notes_on_the_results": {"notes": ["The direction of the lowest principal value lies along b.", "The conductivity would be 17% higher without four-phonon scattering, and 1% lower in the relaxation-time approximation.", "Our own correction for the longest sound waves, which phono3py's mesh samples poorly, gives 9% of the conductivity.", "Tunnelling isn't calculated again for the mean values without four-phonon scattering, with one isotope of each element and in grains, but is held at 0.48 W/(m K).", "By the fitted force constants, the lowest optical mode at Γ is 83 cm⁻¹, with 52% of its kinetic energy on O (52% on O3), 36% on Zr and 12% on La; and the lowest mode of the waves that double the cell, at q = (1/2, 1/2, 0), is 27 cm⁻¹, with 56% of its kinetic energy on La, 30% on Zr and 14% on O. Under 40 cm⁻¹ the fit can be off by tens of cm⁻¹, and can hide a weak instability.", "At 600 K its phonons are strongly damped. Heat then also shifts their frequencies, which is left out, and can change the value by a third or more.", "A separate calculation of its harmonic spectrum, by frozen waves, found no imaginary mode at its own wavevectors.", "The remaining notes are on the crystal's structure and ground state.", "The crystal lies 156 meV per atom above another structure of this formula, a measured one (COD 2002248) in space group Fd-3m."]}, "run_times": {"this_property": ["Drawing of randomly displaced supercells: 1 s on 4 vCPUs (Intel Xeon).", "r²SCAN single point, 90 runs: from 14 s (33 atoms, 4 k-points) to 34 s (55 atoms, 4 k-points) on 4 vCPUs (AMD EPYC), summing to 35 min.", "r²SCAN single point, 42 runs: from 9 s (44 atoms, 2×2×2 k-mesh) to 18 s (55 atoms, 6 k-points) on 16 vCPUs (AMD EPYC), summing to 9.2 min.", "r²SCAN DFPT permittivity and Born charges with their ground state (11 atoms, 48 k-points, further k-points of its own for the field's response): 9 s on 16 vCPUs (AMD EPYC).", "phono3py and FourPhonon, phonon Boltzmann transport with three-phonon scattering and randomly sampled four-phonon processes, after a fit of force constants to given forces (11 atoms, 770 three-phonon q-points): 5.5 min on 16 vCPUs (Intel Xeon).", "Together these used 6.3 vCPU-hours."]}}